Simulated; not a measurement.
{"formula": "C12H14CoN4O6", "space_group": "P-1", "property": "relaxed structure and formation energy", "method": {"name": "r²SCAN+rVV10", "program": "dft", "known_error": "On molecular and organic crystals with hydrogen in our tests, none with a Hubbard U, it put 14 formation energies 0.1 eV per atom below their measured enthalpies, and made volumes 5% too small, on average. Its competing phases and elements may have used any of our builds. Put on one zero, their energies agreed within 0.13 meV per atom in nine of ten, but about one magnetic run in fifty ended in another state."}, "notes": ["The hull is built from a list of measured and predicted phases of these elements, in the same method. Most of those were relaxed by a learned potential and then loosely by DFT, which in a few left the potential's cell as it was.", "In our tests the cohesive energies of 22 transition metals missed by 0.4 eV per atom on average, and a compound carries its elements' errors in proportion.", "The formation energy leaves out zero-point energy, which matters with so much hydrogen.", "The cohesive energy is relative to free atoms, and not to free molecules.", "An organic compound can lie far above the hull and still keep, since its bonds change only over high barriers.", "The groups are judged by their atoms' distances, and leave out bonds to metals.", "A label such as C1 counts that element's sites, in the structure's order.", "The formation energy is relative to ferromagnetic fcc Co (lower in r²SCAN+rVV10 than its usual form), graphite, O₂ molecules, N₂ molecules and H₂ molecules.", "Our list of phases has no other structure of this formula, so none was compared.", "Without a U, the gap in r²SCAN+rVV10 of a compound with moments on an open d shell can be several times too narrow.", "r²SCAN+rVV10 can choose the wrong magnetic order, or give one to a crystal that really has none."], "caution": "Some of these results are doubtful; see the notes after them.", "values": {"formation_energy_eV_per_atom": -0.412, "energy_above_hull_meV_per_atom": 177, "cohesive_energy_eV_per_atom": 4.91, "band_gap_eV": 1.48, "gap_is_direct": true, "least_direct_gap_eV": 1.48, "density_g_per_cm3": 1.81, "volume_Å3_per_atom": 9.13, "magnetic_order": "ferromagnetic", "kind_of_order_is_decided_in_this_method": false, "net_moment_μB_per_formula_unit": 3.0, "covalent_groups_of_non_metals_per_formula_unit": {"C6H5N2O2": 2, "H2O": 2}, "dimensions_of_bonding": 0, "is_polar": false, "nearest_neighbours_Å": {"O–H": 0.98, "C–H": 1.08, "C–O": 1.24, "C–N": 1.33, "Co–N": 2.07}, "neighbours": {"Co": "2 N at 2.07 Å and 4 O (2 at 2.07 and 2 at 2.09 Å) [CoN₂O₄ octahedron, angles 79 to 101°]", "C1 and C5": "1 N at 1.34 Å and 2 C at 1.39 to 1.50 Å", "C2 and C4": "1 H at 1.08 Å, 1 N at 1.33 Å and 1 C at 1.39 to 1.40 Å (N–C–C 121 to 122°)", "C3": "2 O at 1.24 and 1.28 Å (126° apart) and 1 C at 1.50 Å", "C6": "3 H at 1.09 Å and 1 C at 1.49 Å", "O1": "1 C at 1.28 Å and 1 Co at 2.07 Å (C–O–Co 116°)", "O2": "1 C at 1.24 Å", "O3": "2 H at 0.98 and 0.99 Å (114° apart) and 1 Co at 2.09 Å", "N1": "2 C at 1.33 and 1.34 Å (118° apart) and 1 Co at 2.07 Å", "N2": "2 C at 1.33 and 1.34 Å (117° apart)", "H1, H2, H3, H5 and H6": "1 C at 1.08 to 1.09 Å", "H4": "1 O at 0.99 Å, facing 1 O at 1.64 Å (O–H···O 162°)", "H7": "1 O at 0.98 Å, facing 1 O at 1.78 Å (O–H···O 154°)"}, "lowest_mixture_of_other_formulas": [{"formula": "NH4CH2O2N", "space_group": "Ibam", "share_of_atoms": 0.446, "formation_energy_eV_per_atom": -0.731, "structure_is_from": "the Materials Project"}, {"formula": "C", "share_of_atoms": 0.27}, {"formula": "(NH4)2CO3·H2O", "space_group": "Pnma", "share_of_atoms": 0.23, "formation_energy_eV_per_atom": -0.855, "structure_is_from": "OQMD"}, {"formula": "Co3O4", "space_group": "Fd-3m", "share_of_atoms": 0.047, "formation_energy_eV_per_atom": -1.409, "structure_is_from": "the Materials Project"}, {"formula": "Co", "share_of_atoms": 0.007}], "energy_above_that_mixture_meV_per_atom": 177}, "measured": ["The calculation began from the structure of COD 2211870 (Liu et al., Acta Crystallographica E, 2007, doi:10.1107/S1600536806052263).", "Measured: volume 9.91 Å³/atom (298 K, diffraction).", "Measured: volume 9.93 Å³/atom (273 K, diffraction)."], "structure": {"cell": {"a": 4.995, "b": 6.274, "c": 12.12, "alpha": 104.42, "beta": 90.32, "gamma": 112.39}, "sites": [["Co", "1a", 0, 0, 0], ["C", "2i", 0.007, 0.1114, 0.7834], ["C", "2i", 0.0474, 0.1109, 0.6702], ["C", "2i", 0.1484, 0.7519, 0.1442], ["C", "2i", 0.2216, 0.8437, 0.7691], ["C", "2i", 0.2596, 0.8428, 0.6548], ["C", "2i", 0.3939, 0.6882, 0.5837], ["O", "2i", 0.1708, 0.7733, 0.0422], ["O", "2i", 0.2485, 0.6339, 0.1874], ["O", "2i", 0.3916, 0.2907, 0.0712], ["N", "2i", 0.0973, 0.9775, 0.8326], ["N", "2i", 0.1728, 0.978, 0.6058], ["H", "2i", 0.03, 0.7835, 0.3699], ["H", "2i", 0.2971, 0.7384, 0.8098], ["H", "2i", 0.2246, 0.5258, 0.5285], ["H", "2i", 0.3659, 0.4415, 0.1072], ["H", "2i", 0.5354, 0.7824, 0.5279], ["H", "2i", 0.4838, 0.3683, 0.3629], ["H", "2i", 0.5587, 0.3134, 0.0267]], "relaxed_in": "r²SCAN+rVV10", "before_relaxation": {"source": "a measured one from the Crystallography Open Database", "space_group": "P-1", "cell": {"a": 5.105, "b": 6.365, "c": 12.281, "alpha": 103.53, "beta": 91.06, "gamma": 108.28}, "sites": [["Co", "1a", 0, 0, 0], ["C", "2i", 0.0028, 0.1109, 0.7842], ["C", "2i", 0.0463, 0.1189, 0.6745], ["C", "2i", 0.156, 0.7521, 0.1439], ["C", "2i", 0.2208, 0.8433, 0.7673], ["C", "2i", 0.2597, 0.8504, 0.6564], ["C", "2i", 0.3975, 0.6972, 0.5849], ["O", "2i", 0.1853, 0.7814, 0.0454], ["O", "2i", 0.2477, 0.6291, 0.1861], ["O", "2i", 0.3649, 0.2735, 0.0587], ["N", "2i", 0.0927, 0.9735, 0.831], ["N", "2i", 0.1757, 0.9895, 0.6101], ["H", "2i", 0.0163, 0.7826, 0.3558], ["H", "2i", 0.2853, 0.7459, 0.7978], ["H", "2i", 0.2918, 0.5403, 0.5792], ["H", "2i", 0.355, 0.388, 0.09], ["H", "2i", 0.4071, 0.7241, 0.5111], ["H", "2i", 0.4185, 0.2704, 0.3812], ["H", "2i", 0.497, 0.292, 0.025]]}}, "notes_on_the_results": {"notes": ["DFT reaches this structure both by itself and after a learned potential has taken the relaxation's first steps. No distortion of lower symmetry was looked for, except any that an order of spins or orbitals brings, so the crystal may be unstable against one.", "The lowest orders that were compared lie within 1 meV per magnetic atom of each other, so in this method the crystal would order only below about 10 K, if at all, unless other pairs of spins couple more strongly.", "Its volume ends 8% smaller than in the measured structure from which it began. The calculation leaves out thermal and zero-point expansion.", "The strongest bonds, judged by their lengths, form separate CoC₁₂O₆N₄H₁₄ groups, and the shortest contact between those is O–H at 1.64 Å. Between atoms other than H it is O–O at 2.61 Å.", "The magnetic order is undecided, since the lowest states are too close to rank with confidence.", "With one of its ions in another spin state, the crystal lies about as low, and the real one may be in that state.", "The band gap is direct, at the zone-boundary point k = (0.5, −0.5, 0). Both edges of the gap belong to the minority spin. Here k is in the reciprocal axes of the conventional cell."]}, "run_times": {"relaxation_and_ground_state": ["The learned potential PET-OMat, first guess at the structure, which DFT may not use (37 atoms): 22 s on 4 vCPUs (Intel Xeon).", "r²SCAN+rVV10 single point, 23 runs: from 7 s (37 atoms, 30 k-points, light settings) to 48 s (37 atoms, 144 k-points, spin-polarised) on 16 vCPUs (AMD EPYC), summing to 8.5 min.", "r²SCAN+rVV10 relaxation, 11 runs (spin-polarised): from 13 s (37 atoms, 18 k-points, 2 steps) to 2.0 min (74 atoms, 18 k-points, 18 steps) on 16 vCPUs (AMD EPYC), summing to 9.5 min.", "r²SCAN+rVV10 single point with band energies, 2 runs (37 atoms, 144 k-points, spin-polarised): 45 s (bands at 38 k-points) and 63 s (bands at 137 k-points) on 16 vCPUs (AMD EPYC).", "Together these used 5.3 vCPU-hours."]}}